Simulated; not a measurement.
{"material": "amorphous Dy₀.₇Ta₀.₃O₁.₃₁N₀.₃₃ on 4H-SiC", "family": "amorphous insulators on GaN and silicon carbide", "design": {"channel": "4H-SiC", "host": "Dy", "guest": "Ta", "share": 0.3, "nitrogen": 0.2}, "what": "one periodic stack of amorphous Dy₀.₇Ta₀.₃O₁.₃₁N₀.₃₃ and 4H-SiC(0001), with two interfaces", "formula": "Dy25Ta11C120H24N14O56Si120", "method": "Quenched from the melt with the learned potential PET-MAD, and partly relaxed in r²SCAN (our DFT code) with the channel's inner planes held. The barriers use this stack's line-up, HSE06 edges for the channel, and dielectric-dependent PBE0 edges for the vibrating glass. The channel is two mirrored halves, whose backs are capped with hydrogen and face each other across a gap.", "check_against_measurements": {"summary": "Barriers for holes were compared with 18 photoemission values from three groups, mostly of simple oxides on GaN. A change of insulator within one group's values was 0.63 eV off, against 1.03 eV for predicting no change, but among the metal oxides alone it was hardly better than predicting no change. Barriers for electrons failed the same check (1.6 eV off, no better than no change), and oxynitrides, the interface's own dipole and the other properties are unchecked.", "properties": {"barrier for holes": {"bar": "missed, with an error in a change of 0.63 eV, where 0.5 was allowed and predicting no change gives 1.03", "least_change_taken_as_resolved": "0.65 eV"}}, "failed": {"barrier for electrons": "an error in a change of 1.63 eV, against a bar of 0.50 and 1.60 for predicting no change"}}, "known_limit": "Against 12 measured cases on GaN and SiC, ten of this method's conduction edges were within about 0.8 eV, as often high as low. MgO's was about 3 eV too low, and that of an oxide of Al and Ti 1.5 eV too high. So a change in the barrier for electrons between insulators was no better than predicting none. Where our DFT code holds a lanthanide's 4f shell in the core, it uses pslibrary's PAW files with an added f projector. That projector was set by agreement with VASP, so a repeat in VASP isn't wholly independent.", "caveats": ["The learned potential treated Dy as Y. DFT has Dy with its 4f shell in the core, so the edges leave out any 4f levels.", "By our own rule, a cell is partly crystallised if its cations' strongest Bragg peak is over half a perfect crystal's. Glassy ones have 0.15 to 0.4 of it, and some lie between.", "The hybrid's gaps of these glasses can miss those of real films by about 2 eV either way. Silica's is 9.9 eV against a measured 8.9 (Afanas'ev and Stesmans, 2000), and MgO's barriers on GaN are 2.3 eV for holes and 0.1 for electrons, against a measured 1.2 and 2.8 (Supardan and colleagues, 2019)."], "quench_ps": 13.8, "partly_crystallised": false, "strongest_bragg_peak_of_the_cations": 0.384, "barriers_ev": {"electrons": 0.102, "holes": 1.398}, "r2scan_gap_at_one_k_point_ev": 1.877, "largest_force_left_ev_angstrom": 0.107, "structure_from_learned_potential": {"lattice_angstrom": [[9.228, 5.328, 0.0], [-9.228, 5.328, 0.0], [0.0, 0.0, 45.408]], "sites_fractional": [["Si", 0.999, 0.5025, 0.605], ["Si", 0.1609, 0.8333, 0.6056], ["Si", 0.9964, 0.0037, 0.6031], ["Si", 0.1669, 0.3373, 0.6046], ["Si", 0.3362, 0.6737, 0.6056], ["Si", 0.3268, 0.1638, 0.6044], ["Si", 0.4985, 0.5045, 0.6036], ["Si", 0.6672, 0.8403, 0.6034], ["Si", 0.4996, 0.0059, 0.6025], ["Si", 0.6631, 0.3366, 0.6031], ["Si", 0.8275, 0.6679, 0.604], ["Si", 0.8276, 0.1685, 0.6039], ["C", 0.1665, 0.6698, 0.5913], ["C", 0.3283, 0.9994, 0.5905], ["C", 0.165, 0.1695, 0.5901], ["C", 0.3319, 0.5045, 0.5907], ["C", 0.4994, 0.8382, 0.5898], ["C", 0.4944, 0.3337, 0.5907], ["C", 0.6637, 0.6698, 0.5896], ["C", 0.8329, 0.0051, 0.5895], ["C", 0.6647, 0.1712, 0.5889], ["C", 0.8315, 0.5021, 0.5902], ["C", 0.9969, 0.8354, 0.5905], ["C", 0.9987, 0.335, 0.591], ["Si", 0.1669, 0.6675, 0.549], ["Si", 0.3319, 0.9995, 0.5484], ["Si", 0.1665, 0.1672, 0.5482], ["Si", 0.3329, 0.5011, 0.5486], ["Si", 0.4996, 0.8338, 0.5483], ["Si", 0.4987, 0.3331, 0.5484], ["Si", 0.6661, 0.6671, 0.5482], ["Si", 0.8334, 0.001, 0.548], ["Si", 0.6666, 0.1675, 0.5478], ["Si", 0.8332, 0.5002, 0.5484], ["Si", 0.9996, 0.8335, 0.5485], ["Si", 0.9998, 0.3337, 0.5487], ["C", 0.1667, 0.5, 0.5343], ["C", 0.3333, 0.8333, 0.5343], ["C", 0.1667, 1.0, 0.5343], ["C", 0.3333, 0.3333, 0.5343], ["C", 0.5, 0.6667, 0.5343], ["C", 0.5, 0.1667, 0.5343], ["C", 0.6667, 0.5, 0.5343], ["C", 0.8333, 0.8333, 0.5343], ["C", 0.6667, 1.0, 0.5343], ["C", 0.8333, 0.3333, 0.5343], ["C", 0.0, 0.6667, 0.5343], ["C", 0.0, 0.1667, 0.5343], ["Si", 0.1667, 0.5, 0.4926], ["Si", 0.3333, 0.8333, 0.4926], ["Si", 0.1667, 1.0, 0.4926], ["Si", 0.3333, 0.3333, 0.4926], ["Si", 0.5, 0.6667, 0.4926], ["Si", 0.5, 0.1667, 0.4926], ["Si", 0.6667, 0.5, 0.4926], ["Si", 0.8333, 0.8333, 0.4926], ["Si", 0.6667, 1.0, 0.4926], ["Si", 0.8333, 0.3333, 0.4926], ["Si", 0.0, 0.6667, 0.4926], ["Si", 0.0, 0.1667, 0.4926], ["C", 0.1667, 0.6667, 0.4787], ["C", 0.3333, 0.0, 0.4787], ["C", 0.1667, 0.1667, 0.4787], ["C", 0.3333, 0.5, 0.4787], ["C", 0.5, 0.8333, 0.4787], ["C", 0.5, 0.3333, 0.4787], ["C", 0.6667, 0.6667, 0.4787], ["C", 0.8333, 0.0, 0.4787], ["C", 0.6667, 0.1667, 0.4787], ["C", 0.8333, 0.5, 0.4787], ["C", 0.0, 0.8333, 0.4787], ["C", 0.0, 0.3333, 0.4787], ["Si", 0.1667, 0.6667, 0.4371], ["Si", 0.3333, 0.0, 0.4371], ["Si", 0.1667, 0.1667, 0.4371], ["Si", 0.3333, 0.5, 0.4371], ["Si", 0.5, 0.8333, 0.4371], ["Si", 0.5, 0.3333, 0.4371], ["Si", 0.6667, 0.6667, 0.4371], ["Si", 0.8333, 0.0, 0.4371], ["Si", 0.6667, 0.1667, 0.4371], ["Si", 0.8333, 0.5, 0.4371], ["Si", 0.0, 0.8333, 0.4371], ["Si", 0.0, 0.3333, 0.4371], ["C", 1.0, 0.5, 0.4234], ["C", 0.1667, 0.8333, 0.4234], ["C", 0.0, 0.0, 0.4234], ["C", 0.1667, 0.3333, 0.4234], ["C", 0.3333, 0.6667, 0.4234], ["C", 0.3333, 0.1667, 0.4234], ["C", 0.5, 0.5, 0.4234], ["C", 0.6667, 0.8333, 0.4234], ["C", 0.5, 1.0, 0.4234], ["C", 0.6667, 0.3333, 0.4234], ["C", 0.8333, 0.6667, 0.4234], ["C", 0.8333, 0.1667, 0.4234], ["Si", 1.0, 0.5, 0.3817], ["Si", 0.1667, 0.8333, 0.3817], ["Si", 0.0, 0.0, 0.3817], ["Si", 0.1667, 0.3333, 0.3817], ["Si", 0.3333, 0.6667, 0.3817], ["Si", 0.3333, 0.1667, 0.3817], ["Si", 0.5, 0.5, 0.3817], ["Si", 0.6667, 0.8333, 0.3817], ["Si", 0.5, 1.0, 0.3817], ["Si", 0.6667, 0.3333, 0.3817], ["Si", 0.8333, 0.6667, 0.3817], ["Si", 0.8333, 0.1667, 0.3817], ["C", 0.1667, 0.6667, 0.3678], ["C", 0.3333, 0.0, 0.3678], ["C", 0.1667, 0.1667, 0.3678], ["C", 0.3333, 0.5, 0.3678], ["C", 0.5, 0.8333, 0.3678], ["C", 0.5, 0.3333, 0.3678], ["C", 0.6667, 0.6667, 0.3678], ["C", 0.8333, 0.0, 0.3678], ["C", 0.6667, 0.1667, 0.3678], ["C", 0.8333, 0.5, 0.3678], ["C", 0.0, 0.8333, 0.3678], ["C", 0.0, 0.3333, 0.3678], ["H", 0.1667, 0.6667, 0.3443], ["H", 0.3333, 0.0, 0.3443], ["H", 0.1667, 0.1667, 0.3443], ["H", 0.3333, 0.5, 0.3443], ["H", 0.5, 0.8333, 0.3443], ["H", 0.5, 0.3333, 0.3443], ["H", 0.6667, 0.6667, 0.3443], ["H", 0.8333, 0.0, 0.3443], ["H", 0.6667, 0.1667, 0.3443], ["H", 0.8333, 0.5, 0.3443], ["H", 0.0, 0.8333, 0.3443], ["H", 0.0, 0.3333, 0.3443], ["Si", 0.0008, 0.5037, 0.001], ["Si", 0.1659, 0.8385, 0.9997], ["Si", 0.0037, 0.0047, 0.0], ["Si", 0.174, 0.343, 0.9996], ["Si", 0.3327, 0.6727, 0.9993], ["Si", 0.3366, 0.1717, 0.0079], ["Si", 0.5031, 0.5057, 0.9991], ["Si", 0.6679, 0.8318, 1.0], ["Si", 0.5071, 0.0063, 0.9972], ["Si", 0.6697, 0.3374, 0.9994], ["Si", 0.8353, 0.6702, 0.9993], ["Si", 0.8329, 0.1671, 0.9948], ["C", 0.1673, 0.6723, 0.0138], ["C", 0.3378, 0.0034, 0.0128], ["C", 0.1695, 0.1729, 0.0142], ["C", 0.3369, 0.5075, 0.0137], ["C", 0.5011, 0.8384, 0.0128], ["C", 0.5029, 0.3383, 0.014], ["C", 0.6687, 0.667, 0.0142], ["C", 0.8356, 0.0035, 0.0126], ["C", 0.6696, 0.1695, 0.0123], ["C", 0.8343, 0.5031, 0.0139], ["C", 0.0018, 0.838, 0.0141], ["C", 0.0012, 0.3342, 0.0122], ["Si", 0.1665, 0.6673, 0.0554], ["Si", 0.3346, 0.9998, 0.0558], ["Si", 0.1664, 0.1678, 0.0563], ["Si", 0.334, 0.5021, 0.0552], ["Si", 0.5005, 0.8346, 0.0548], ["Si", 0.5012, 0.3349, 0.0562], ["Si", 0.6671, 0.6669, 0.0553], ["Si", 0.8334, 0.0008, 0.0545], ["Si", 0.668, 0.1666, 0.0544], ["Si", 0.8335, 0.5005, 0.0553], ["Si", 0.9994, 0.8334, 0.0554], ["Si", 0.9994, 0.3329, 0.0545], ["C", 0.1667, 0.5, 0.0692], ["C", 0.3333, 0.8333, 0.0692], ["C", 0.1667, 1.0, 0.0692], ["C", 0.3333, 0.3333, 0.0692], ["C", 0.5, 0.6667, 0.0692], ["C", 0.5, 0.1667, 0.0692], ["C", 0.6667, 0.5, 0.0692], ["C", 0.8333, 0.8333, 0.0692], ["C", 0.6667, 1.0, 0.0692], ["C", 0.8333, 0.3333, 0.0692], ["C", 0.0, 0.6667, 0.0692], ["C", 0.0, 0.1667, 0.0692], ["Si", 0.1667, 0.5, 0.1109], ["Si", 0.3333, 0.8333, 0.1109], ["Si", 0.1667, 1.0, 0.1109], ["Si", 0.3333, 0.3333, 0.1109], ["Si", 0.5, 0.6667, 0.1109], ["Si", 0.5, 0.1667, 0.1109], ["Si", 0.6667, 0.5, 0.1109], ["Si", 0.8333, 0.8333, 0.1109], ["Si", 0.6667, 1.0, 0.1109], ["Si", 0.8333, 0.3333, 0.1109], ["Si", 0.0, 0.6667, 0.1109], ["Si", 0.0, 0.1667, 0.1109], ["C", 0.1667, 0.6667, 0.1248], ["C", 0.3333, 0.0, 0.1248], ["C", 0.1667, 0.1667, 0.1248], ["C", 0.3333, 0.5, 0.1248], ["C", 0.5, 0.8333, 0.1248], ["C", 0.5, 0.3333, 0.1248], ["C", 0.6667, 0.6667, 0.1248], ["C", 0.8333, 0.0, 0.1248], ["C", 0.6667, 0.1667, 0.1248], ["C", 0.8333, 0.5, 0.1248], ["C", 0.0, 0.8333, 0.1248], ["C", 0.0, 0.3333, 0.1248], ["Si", 0.1667, 0.6667, 0.1664], ["Si", 0.3333, 0.0, 0.1664], ["Si", 0.1667, 0.1667, 0.1664], ["Si", 0.3333, 0.5, 0.1664], ["Si", 0.5, 0.8333, 0.1664], ["Si", 0.5, 0.3333, 0.1664], ["Si", 0.6667, 0.6667, 0.1664], ["Si", 0.8333, 0.0, 0.1664], ["Si", 0.6667, 0.1667, 0.1664], ["Si", 0.8333, 0.5, 0.1664], ["Si", 0.0, 0.8333, 0.1664], ["Si", 0.0, 0.3333, 0.1664], ["C", 1.0, 0.5, 0.1801], ["C", 0.1667, 0.8333, 0.1801], ["C", 0.0, 0.0, 0.1801], ["C", 0.1667, 0.3333, 0.1801], ["C", 0.3333, 0.6667, 0.1801], ["C", 0.3333, 0.1667, 0.1801], ["C", 0.5, 0.5, 0.1801], ["C", 0.6667, 0.8333, 0.1801], ["C", 0.5, 1.0, 0.1801], ["C", 0.6667, 0.3333, 0.1801], ["C", 0.8333, 0.6667, 0.1801], ["C", 0.8333, 0.1667, 0.1801], ["Si", 1.0, 0.5, 0.2218], ["Si", 0.1667, 0.8333, 0.2218], ["Si", 0.0, 0.0, 0.2218], ["Si", 0.1667, 0.3333, 0.2218], ["Si", 0.3333, 0.6667, 0.2218], ["Si", 0.3333, 0.1667, 0.2218], ["Si", 0.5, 0.5, 0.2218], ["Si", 0.6667, 0.8333, 0.2218], ["Si", 0.5, 1.0, 0.2218], ["Si", 0.6667, 0.3333, 0.2218], ["Si", 0.8333, 0.6667, 0.2218], ["Si", 0.8333, 0.1667, 0.2218], ["C", 0.1667, 0.6667, 0.2357], ["C", 0.3333, 0.0, 0.2357], ["C", 0.1667, 0.1667, 0.2357], ["C", 0.3333, 0.5, 0.2357], ["C", 0.5, 0.8333, 0.2357], ["C", 0.5, 0.3333, 0.2357], ["C", 0.6667, 0.6667, 0.2357], ["C", 0.8333, 0.0, 0.2357], ["C", 0.6667, 0.1667, 0.2357], ["C", 0.8333, 0.5, 0.2357], ["C", 0.0, 0.8333, 0.2357], ["C", 0.0, 0.3333, 0.2357], ["H", 0.1667, 0.6667, 0.2592], ["H", 0.3333, 0.0, 0.2592], ["H", 0.1667, 0.1667, 0.2592], ["H", 0.3333, 0.5, 0.2592], ["H", 0.5, 0.8333, 0.2592], ["H", 0.5, 0.3333, 0.2592], ["H", 0.6667, 0.6667, 0.2592], ["H", 0.8333, 0.0, 0.2592], ["H", 0.6667, 0.1667, 0.2592], ["H", 0.8333, 0.5, 0.2592], ["H", 0.0, 0.8333, 0.2592], ["H", 0.0, 0.3333, 0.2592], ["O", 0.0303, 0.0224, 0.9644], ["O", 0.2289, 0.6123, 0.8589], ["Dy", 0.5918, 0.4975, 0.7325], ["O", 0.4107, 0.5069, 0.7058], ["N", 0.3285, 0.1538, 0.8212], ["O", 0.7224, 0.7719, 0.8684], ["Ta", 0.8471, 0.8686, 0.7221], ["O", 0.1214, 0.4317, 0.9101], ["Ta", 0.0122, 0.5186, 0.9238], ["O", 0.1739, 0.3347, 0.6411], ["O", 0.5588, 0.055, 0.6941], ["N", 0.9684, 0.2966, 0.8483], ["N", 0.0333, 0.8852, 0.8495], ["Ta", 0.2872, 0.5742, 0.7254], ["O", 0.6703, 0.002, 0.7816], ["O", 0.6726, 0.7842, 0.7509], ["O", 0.3067, 0.1484, 0.6414], ["Ta", 0.3747, 0.1256, 0.7289], ["N", 0.1116, 0.399, 0.7121], ["O", 0.3078, 0.9842, 0.8936], ["O", 0.32, 0.6747, 0.9632], ["O", 0.8137, 0.5004, 0.7431], ["O", 0.6587, 0.3392, 0.9644], ["Ta", 0.6946, 0.833, 0.7941], ["Dy", 0.7591, 0.3158, 0.861], ["N", 0.831, 0.3433, 0.6915], ["O", 0.0909, 0.1993, 0.7898], ["N", 0.8259, 0.1593, 0.9567], ["O", 0.8446, 0.99, 0.8203], ["O", 0.8345, 0.4124, 0.9065], ["Dy", 0.1928, 0.8096, 0.8619], ["O", 0.1512, 0.1589, 0.6915], ["O", 0.5104, 0.1092, 0.7517], ["Dy", 0.3697, 0.5353, 0.9341], ["O", 0.8335, 0.5465, 0.8443], ["O", 0.504, 0.009, 0.96], ["O", 0.9005, 0.9684, 0.9127], ["Ta", 0.6771, 0.1977, 0.6645], ["O", 0.9851, 0.8503, 0.6939], ["Dy", 0.8752, 0.1968, 0.8011], ["Ta", 0.1255, 0.9846, 0.6669], ["O", 0.2823, 0.4403, 0.8303], ["O", 0.4661, 0.766, 0.9089], ["O", 0.2734, 0.9862, 0.6986], ["Ta", 0.167, 0.7582, 0.7538], ["Dy", 0.4668, 0.0683, 0.8014], ["Ta", 0.8434, 0.7298, 0.8439], ["Dy", 0.8977, 0.0525, 0.8675], ["O", 0.4956, 0.5054, 0.6402], ["Ta", 0.1593, 0.3981, 0.8641], ["O", 0.3771, 0.4681, 0.8873], ["O", 0.8192, 0.6627, 0.6395], ["O", 0.0037, 0.0142, 0.6401], ["Dy", 0.3604, 0.8641, 0.6703], ["O", 0.7055, 0.2657, 0.8129], ["N", 0.3419, 0.7609, 0.7564], ["N", 0.5275, 0.7225, 0.8152], ["O", 0.4972, 0.4982, 0.9639], ["Dy", 0.2945, 0.6468, 0.8043], ["O", 0.003, 0.5118, 0.9648], ["O", 0.5737, 0.4494, 0.7789], ["O", 0.849, 0.6814, 0.9638], ["O", 0.19, 0.3475, 0.9637], ["O", 0.561, 0.2593, 0.885], ["Dy", 0.5624, 0.6937, 0.6697], ["O", 0.1733, 0.856, 0.964], ["Dy", 0.7878, 0.4994, 0.7924], ["O", 0.3564, 0.6916, 0.6417], ["O", 0.7141, 0.6788, 0.7021], ["Dy", 0.0844, 0.9933, 0.8007], ["Dy", 0.6877, 0.9335, 0.9272], ["O", 0.9787, 0.9591, 0.7535], ["Dy", 0.9412, 0.6243, 0.6699], ["N", 0.0895, 0.7068, 0.91], ["Dy", 0.3226, 0.848, 0.9308], ["Dy", 0.4818, 0.6738, 0.8653], ["Dy", 0.025, 0.1908, 0.9342], ["Dy", 0.3462, 0.3436, 0.7948], ["O", 0.6745, 0.851, 0.6387], ["N", 0.8334, 0.0261, 0.71], ["O", 0.6492, 0.3278, 0.6399], ["Ta", 0.9383, 0.4277, 0.7261], ["O", 0.0011, 0.5079, 0.6407], ["O", 0.7392, 0.1062, 0.8914], ["O", 0.6591, 0.8148, 0.965], ["O", 0.5049, 0.0257, 0.6387], ["O", 0.9158, 0.2934, 0.7566], ["Dy", 0.5896, 0.9514, 0.7341], ["Dy", 0.3527, 0.3349, 0.6704], ["O", 0.4909, 0.2904, 0.7048], ["O", 0.3029, 0.2304, 0.749], ["Dy", 0.077, 0.2044, 0.7415], ["O", 0.4386, 0.7588, 0.7026], ["N", 0.1058, 0.6398, 0.7178], ["Dy", 0.6511, 0.2186, 0.9281], ["N", 0.1507, 0.8404, 0.645], ["N", 0.8194, 0.7378, 0.8025], ["O", 0.3357, 0.8602, 0.8227], ["O", 0.2265, 0.9569, 0.7627], ["Dy", 0.3422, 0.1883, 0.8711], ["O", 0.293, 0.4929, 0.7625], ["Dy", 0.9935, 0.2365, 0.6727], ["O", 0.1298, 0.21, 0.8817], ["O", 0.0667, 0.6358, 0.7857], ["N", 0.8065, 0.1659, 0.6419], ["Dy", 0.9893, 0.8375, 0.9345]]}, "structure_after_r2scan": {"lattice_angstrom": [[9.228, 5.328, 0.0], [-9.228, 5.328, 0.0], [0.0, 0.0, 45.408]], "sites_fractional": [["Si", 0.9985, 0.5005, 0.6051], ["Si", 0.1625, 0.8294, 0.6047], ["Si", 0.9976, 0.0005, 0.6032], ["Si", 0.1683, 0.335, 0.604], ["Si", 0.332, 0.6679, 0.6039], ["Si", 0.3285, 0.1618, 0.6037], ["Si", 0.4989, 0.5027, 0.6034], ["Si", 0.6627, 0.8356, 0.6035], ["Si", 0.5002, 0.0029, 0.6026], ["Si", 0.6651, 0.3338, 0.6033], ["Si", 0.8268, 0.6667, 0.6049], ["Si", 0.829, 0.1653, 0.6037], ["C", 0.1641, 0.6657, 0.5901], ["C", 0.3299, 0.9976, 0.5902], ["C", 0.1653, 0.1666, 0.5899], ["C", 0.3324, 0.501, 0.5899], ["C", 0.4977, 0.8355, 0.5893], ["C", 0.4964, 0.332, 0.5909], ["C", 0.664, 0.668, 0.5897], ["C", 0.8322, 0.0007, 0.5899], ["C", 0.6656, 0.1686, 0.589], ["C", 0.831, 0.5012, 0.5906], ["C", 0.9967, 0.8324, 0.5908], ["C", 0.9993, 0.3331, 0.591], ["Si", 0.1661, 0.6666, 0.5486], ["Si", 0.3323, 0.999, 0.5483], ["Si", 0.1664, 0.1666, 0.5482], ["Si", 0.3331, 0.5002, 0.5483], ["Si", 0.4994, 0.8336, 0.5481], ["Si", 0.4992, 0.3329, 0.5484], ["Si", 0.6663, 0.6669, 0.5482], ["Si", 0.8333, 0.0001, 0.5482], ["Si", 0.6668, 0.167, 0.5478], ["Si", 0.833, 0.5004, 0.5487], ["Si", 0.9993, 0.8327, 0.5486], ["Si", 1.0, 0.3334, 0.5487], ["C", 0.1667, 0.5, 0.5343], ["C", 0.3333, 0.8333, 0.5343], ["C", 0.1667, 1.0, 0.5343], ["C", 0.3333, 0.3333, 0.5343], ["C", 0.5, 0.6667, 0.5343], ["C", 0.5, 0.1667, 0.5343], ["C", 0.6667, 0.5, 0.5343], ["C", 0.8333, 0.8333, 0.5343], ["C", 0.6667, 1.0, 0.5343], ["C", 0.8333, 0.3333, 0.5343], ["C", 0.0, 0.6667, 0.5343], ["C", 0.0, 0.1667, 0.5343], ["Si", 0.1667, 0.5, 0.4926], ["Si", 0.3333, 0.8333, 0.4926], ["Si", 0.1667, 1.0, 0.4926], ["Si", 0.3333, 0.3333, 0.4926], ["Si", 0.5, 0.6667, 0.4926], ["Si", 0.5, 0.1667, 0.4926], ["Si", 0.6667, 0.5, 0.4926], ["Si", 0.8333, 0.8333, 0.4926], ["Si", 0.6667, 1.0, 0.4926], ["Si", 0.8333, 0.3333, 0.4926], ["Si", 0.0, 0.6667, 0.4926], ["Si", 0.0, 0.1667, 0.4926], ["C", 0.1667, 0.6667, 0.4787], ["C", 0.3333, 0.0, 0.4787], ["C", 0.1667, 0.1667, 0.4787], ["C", 0.3333, 0.5, 0.4787], ["C", 0.5, 0.8333, 0.4787], ["C", 0.5, 0.3333, 0.4787], ["C", 0.6667, 0.6667, 0.4787], ["C", 0.8333, 0.0, 0.4787], ["C", 0.6667, 0.1667, 0.4787], ["C", 0.8333, 0.5, 0.4787], ["C", 0.0, 0.8333, 0.4787], ["C", 0.0, 0.3333, 0.4787], ["Si", 0.1667, 0.6667, 0.4371], ["Si", 0.3333, 0.0, 0.4371], ["Si", 0.1667, 0.1667, 0.4371], ["Si", 0.3333, 0.5, 0.4371], ["Si", 0.5, 0.8333, 0.4371], ["Si", 0.5, 0.3333, 0.4371], ["Si", 0.6667, 0.6667, 0.4371], ["Si", 0.8333, 0.0, 0.4371], ["Si", 0.6667, 0.1667, 0.4371], ["Si", 0.8333, 0.5, 0.4371], ["Si", 0.0, 0.8333, 0.4371], ["Si", 0.0, 0.3333, 0.4371], ["C", 1.0, 0.5, 0.4234], ["C", 0.1667, 0.8333, 0.4234], ["C", 0.0, 0.0, 0.4234], ["C", 0.1667, 0.3333, 0.4234], ["C", 0.3333, 0.6667, 0.4234], ["C", 0.3333, 0.1667, 0.4234], ["C", 0.5, 0.5, 0.4234], ["C", 0.6667, 0.8333, 0.4234], ["C", 0.5, 1.0, 0.4234], ["C", 0.6667, 0.3333, 0.4234], ["C", 0.8333, 0.6667, 0.4234], ["C", 0.8333, 0.1667, 0.4234], ["Si", 1.0, 0.5, 0.3817], ["Si", 0.1667, 0.8333, 0.3817], ["Si", 0.0, 0.0, 0.3817], ["Si", 0.1667, 0.3333, 0.3817], ["Si", 0.3333, 0.6667, 0.3817], ["Si", 0.3333, 0.1667, 0.3817], ["Si", 0.5, 0.5, 0.3817], ["Si", 0.6667, 0.8333, 0.3817], ["Si", 0.5, 1.0, 0.3817], ["Si", 0.6667, 0.3333, 0.3817], ["Si", 0.8333, 0.6667, 0.3817], ["Si", 0.8333, 0.1667, 0.3817], ["C", 0.1667, 0.6667, 0.3678], ["C", 0.3333, 0.0, 0.3678], ["C", 0.1667, 0.1667, 0.3678], ["C", 0.3333, 0.5, 0.3678], ["C", 0.5, 0.8333, 0.3678], ["C", 0.5, 0.3333, 0.3678], ["C", 0.6667, 0.6667, 0.3678], ["C", 0.8333, 0.0, 0.3678], ["C", 0.6667, 0.1667, 0.3678], ["C", 0.8333, 0.5, 0.3678], ["C", 0.0, 0.8333, 0.3678], ["C", 0.0, 0.3333, 0.3678], ["H", 0.1667, 0.6667, 0.3443], ["H", 0.3333, 0.0, 0.3443], ["H", 0.1667, 0.1667, 0.3443], ["H", 0.3333, 0.5, 0.3443], ["H", 0.5, 0.8333, 0.3443], ["H", 0.5, 0.3333, 0.3443], ["H", 0.6667, 0.6667, 0.3443], ["H", 0.8333, 0.0, 0.3443], ["H", 0.6667, 0.1667, 0.3443], ["H", 0.8333, 0.5, 0.3443], ["H", 0.0, 0.8333, 0.3443], ["H", 0.0, 0.3333, 0.3443], ["Si", 0.9998, 0.4988, 0.0008], ["Si", 0.1674, 0.8333, 0.9998], ["Si", 0.0043, 0.9982, 0.9998], ["Si", 0.1729, 0.3368, 0.9995], ["Si", 0.3322, 0.6656, 0.9992], ["Si", 0.336, 0.1677, 0.0079], ["Si", 0.5031, 0.5002, 0.9996], ["Si", 0.6662, 0.8273, 0.9998], ["Si", 0.5061, 0.0015, 0.9976], ["Si", 0.6686, 0.3328, 0.9992], ["Si", 0.8341, 0.6654, 0.9993], ["Si", 0.8344, 0.1617, 0.9946], ["C", 0.1672, 0.667, 0.0136], ["C", 0.3373, 0.9999, 0.0129], ["C", 0.1685, 0.1678, 0.0142], ["C", 0.3362, 0.5018, 0.0137], ["C", 0.4998, 0.8335, 0.0128], ["C", 0.5028, 0.3337, 0.0143], ["C", 0.6684, 0.6639, 0.0142], ["C", 0.8357, 0.9985, 0.0122], ["C", 0.6704, 0.1657, 0.012], ["C", 0.8336, 0.4989, 0.0137], ["C", 0.0022, 0.8326, 0.0139], ["C", 0.0012, 0.3304, 0.012], ["Si", 0.1664, 0.6664, 0.0552], ["Si", 0.3344, 0.9995, 0.0559], ["Si", 0.1663, 0.1671, 0.0563], ["Si", 0.3338, 0.5011, 0.0551], ["Si", 0.5001, 0.8336, 0.0547], ["Si", 0.501, 0.3341, 0.0563], ["Si", 0.667, 0.6663, 0.0552], ["Si", 0.8334, 0.9998, 0.0543], ["Si", 0.6683, 0.166, 0.0543], ["Si", 0.8333, 0.4997, 0.0551], ["Si", 0.9994, 0.8324, 0.0553], ["Si", 0.9994, 0.3321, 0.0544], ["C", 0.1667, 0.5, 0.0692], ["C", 0.3333, 0.8333, 0.0692], ["C", 0.1667, 1.0, 0.0692], ["C", 0.3333, 0.3333, 0.0692], ["C", 0.5, 0.6667, 0.0692], ["C", 0.5, 0.1667, 0.0692], ["C", 0.6667, 0.5, 0.0692], ["C", 0.8333, 0.8333, 0.0692], ["C", 0.6667, 1.0, 0.0692], ["C", 0.8333, 0.3333, 0.0692], ["C", 0.0, 0.6667, 0.0692], ["C", 0.0, 0.1667, 0.0692], ["Si", 0.1667, 0.5, 0.1109], ["Si", 0.3333, 0.8333, 0.1109], ["Si", 0.1667, 1.0, 0.1109], ["Si", 0.3333, 0.3333, 0.1109], ["Si", 0.5, 0.6667, 0.1109], ["Si", 0.5, 0.1667, 0.1109], ["Si", 0.6667, 0.5, 0.1109], ["Si", 0.8333, 0.8333, 0.1109], ["Si", 0.6667, 1.0, 0.1109], ["Si", 0.8333, 0.3333, 0.1109], ["Si", 0.0, 0.6667, 0.1109], ["Si", 0.0, 0.1667, 0.1109], ["C", 0.1667, 0.6667, 0.1248], ["C", 0.3333, 0.0, 0.1248], ["C", 0.1667, 0.1667, 0.1248], ["C", 0.3333, 0.5, 0.1248], ["C", 0.5, 0.8333, 0.1248], ["C", 0.5, 0.3333, 0.1248], ["C", 0.6667, 0.6667, 0.1248], ["C", 0.8333, 0.0, 0.1248], ["C", 0.6667, 0.1667, 0.1248], ["C", 0.8333, 0.5, 0.1248], ["C", 0.0, 0.8333, 0.1248], ["C", 0.0, 0.3333, 0.1248], ["Si", 0.1667, 0.6667, 0.1664], ["Si", 0.3333, 0.0, 0.1664], ["Si", 0.1667, 0.1667, 0.1664], ["Si", 0.3333, 0.5, 0.1664], ["Si", 0.5, 0.8333, 0.1664], ["Si", 0.5, 0.3333, 0.1664], ["Si", 0.6667, 0.6667, 0.1664], ["Si", 0.8333, 0.0, 0.1664], ["Si", 0.6667, 0.1667, 0.1664], ["Si", 0.8333, 0.5, 0.1664], ["Si", 0.0, 0.8333, 0.1664], ["Si", 0.0, 0.3333, 0.1664], ["C", 1.0, 0.5, 0.1801], ["C", 0.1667, 0.8333, 0.1801], ["C", 0.0, 0.0, 0.1801], ["C", 0.1667, 0.3333, 0.1801], ["C", 0.3333, 0.6667, 0.1801], ["C", 0.3333, 0.1667, 0.1801], ["C", 0.5, 0.5, 0.1801], ["C", 0.6667, 0.8333, 0.1801], ["C", 0.5, 1.0, 0.1801], ["C", 0.6667, 0.3333, 0.1801], ["C", 0.8333, 0.6667, 0.1801], ["C", 0.8333, 0.1667, 0.1801], ["Si", 1.0, 0.5, 0.2218], ["Si", 0.1667, 0.8333, 0.2218], ["Si", 0.0, 0.0, 0.2218], ["Si", 0.1667, 0.3333, 0.2218], ["Si", 0.3333, 0.6667, 0.2218], ["Si", 0.3333, 0.1667, 0.2218], ["Si", 0.5, 0.5, 0.2218], ["Si", 0.6667, 0.8333, 0.2218], ["Si", 0.5, 1.0, 0.2218], ["Si", 0.6667, 0.3333, 0.2218], ["Si", 0.8333, 0.6667, 0.2218], ["Si", 0.8333, 0.1667, 0.2218], ["C", 0.1667, 0.6667, 0.2357], ["C", 0.3333, 0.0, 0.2357], ["C", 0.1667, 0.1667, 0.2357], ["C", 0.3333, 0.5, 0.2357], ["C", 0.5, 0.8333, 0.2357], ["C", 0.5, 0.3333, 0.2357], ["C", 0.6667, 0.6667, 0.2357], ["C", 0.8333, 0.0, 0.2357], ["C", 0.6667, 0.1667, 0.2357], ["C", 0.8333, 0.5, 0.2357], ["C", 0.0, 0.8333, 0.2357], ["C", 0.0, 0.3333, 0.2357], ["H", 0.1667, 0.6667, 0.2592], ["H", 0.3333, 0.0, 0.2592], ["H", 0.1667, 0.1667, 0.2592], ["H", 0.3333, 0.5, 0.2592], ["H", 0.5, 0.8333, 0.2592], ["H", 0.5, 0.3333, 0.2592], ["H", 0.6667, 0.6667, 0.2592], ["H", 0.8333, 0.0, 0.2592], ["H", 0.6667, 0.1667, 0.2592], ["H", 0.8333, 0.5, 0.2592], ["H", 0.0, 0.8333, 0.2592], ["H", 0.0, 0.3333, 0.2592], ["O", 0.0336, 0.0098, 0.9642], ["O", 0.2386, 0.5767, 0.8576], ["Dy", 0.6088, 0.4649, 0.736], ["O", 0.4555, 0.4959, 0.7056], ["N", 0.3375, 0.1109, 0.8233], ["O", 0.7329, 0.7404, 0.8684], ["Ta", 0.8584, 0.8254, 0.7234], ["O", 0.1308, 0.4065, 0.9093], ["Ta", 0.023, 0.4944, 0.9242], ["O", 0.1792, 0.3312, 0.6405], ["O", 0.5625, 0.0417, 0.6957], ["N", 0.9906, 0.2603, 0.8465], ["N", 0.0391, 0.847, 0.8508], ["Ta", 0.325, 0.5495, 0.7256], ["O", 0.6957, 0.9557, 0.7776], ["O", 0.6824, 0.715, 0.7516], ["O", 0.3131, 0.1472, 0.6408], ["Ta", 0.4308, 0.1131, 0.7216], ["N", 0.1442, 0.3996, 0.7111], ["O", 0.3153, 0.9542, 0.8929], ["O", 0.319, 0.6594, 0.9628], ["O", 0.7984, 0.4223, 0.7469], ["O", 0.6569, 0.332, 0.9641], ["Ta", 0.7099, 0.7894, 0.7934], ["Dy", 0.7736, 0.2697, 0.862], ["N", 0.8463, 0.3157, 0.6922], ["O", 0.1202, 0.1721, 0.7898], ["N", 0.8316, 0.1503, 0.956], ["O", 0.8626, 0.9542, 0.819], ["O", 0.8472, 0.3881, 0.9061], ["Dy", 0.2041, 0.7774, 0.8619], ["O", 0.1582, 0.1538, 0.6909], ["O", 0.5137, 0.0561, 0.7516], ["Dy", 0.3722, 0.5188, 0.9342], ["O", 0.8441, 0.5057, 0.8458], ["O", 0.5029, 0.0028, 0.9605], ["O", 0.9082, 0.9415, 0.9126], ["Ta", 0.6835, 0.1913, 0.6649], ["O", 0.0028, 0.847, 0.6927], ["Dy", 0.8898, 0.1553, 0.7981], ["Ta", 0.1394, 0.9795, 0.6656], ["O", 0.305, 0.4068, 0.8317], ["O", 0.4733, 0.7468, 0.9077], ["O", 0.2873, 0.978, 0.6962], ["Ta", 0.1658, 0.7098, 0.7565], ["Dy", 0.4603, 0.0213, 0.8005], ["Ta", 0.8521, 0.689, 0.8448], ["Dy", 0.9205, 0.0188, 0.8665], ["O", 0.5009, 0.5048, 0.6399], ["Ta", 0.1747, 0.3663, 0.8645], ["O", 0.392, 0.4464, 0.8888], ["O", 0.8133, 0.6663, 0.6411], ["O", 0.0093, 0.01, 0.6404], ["Dy", 0.3716, 0.8415, 0.6685], ["O", 0.7189, 0.2173, 0.8133], ["N", 0.3434, 0.7073, 0.7555], ["N", 0.5419, 0.6862, 0.8144], ["O", 0.4989, 0.4876, 0.9644], ["Dy", 0.3049, 0.6035, 0.8052], ["O", 0.9992, 0.5014, 0.9647], ["O", 0.5895, 0.4111, 0.7831], ["O", 0.8451, 0.6739, 0.9637], ["O", 0.1866, 0.3349, 0.9634], ["O", 0.5753, 0.2217, 0.8857], ["Dy", 0.6318, 0.6916, 0.6705], ["O", 0.1794, 0.8467, 0.9638], ["Dy", 0.7972, 0.4485, 0.7954], ["O", 0.3369, 0.6753, 0.6393], ["O", 0.7615, 0.6271, 0.7036], ["Dy", 0.0862, 0.9544, 0.8013], ["Dy", 0.6969, 0.9102, 0.9247], ["O", 0.9881, 0.9528, 0.7525], ["Dy", 0.943, 0.6199, 0.6725], ["N", 0.1004, 0.6808, 0.9099], ["Dy", 0.3314, 0.8324, 0.9317], ["Dy", 0.4943, 0.6463, 0.8652], ["Dy", 0.0285, 0.1704, 0.9335], ["Dy", 0.3643, 0.3035, 0.7971], ["O", 0.658, 0.8403, 0.6388], ["N", 0.7842, 0.9243, 0.7045], ["O", 0.6589, 0.3229, 0.6403], ["Ta", 0.9488, 0.4016, 0.7272], ["O", 0.9949, 0.5038, 0.6407], ["O", 0.7668, 0.0824, 0.8895], ["O", 0.6519, 0.808, 0.9649], ["O", 0.5078, 0.0201, 0.6391], ["O", 0.9465, 0.2546, 0.7535], ["Dy", 0.595, 0.9091, 0.7324], ["Dy", 0.3603, 0.3336, 0.6695], ["O", 0.5365, 0.283, 0.6992], ["O", 0.3507, 0.2007, 0.7456], ["Dy", 0.1297, 0.2017, 0.7415], ["O", 0.4487, 0.7306, 0.7004], ["N", 0.0656, 0.6209, 0.7202], ["Dy", 0.6644, 0.2057, 0.9308], ["N", 0.1576, 0.8345, 0.6436], ["N", 0.8414, 0.7019, 0.803], ["O", 0.3474, 0.8153, 0.8227], ["O", 0.2158, 0.8948, 0.7715], ["Dy", 0.3579, 0.157, 0.8722], ["O", 0.3218, 0.441, 0.7602], ["Dy", 0.0031, 0.2274, 0.6714], ["O", 0.1463, 0.1803, 0.8833], ["O", 0.0679, 0.5665, 0.7855], ["N", 0.81, 0.1594, 0.6417], ["Dy", 0.9971, 0.8169, 0.9348]]}, "definitions": "The barrier for holes is the channel's valence edge less the insulator's, and that for electrons is the insulator's conduction edge less the channel's. By our own rule, the glass's valence edge passes over one filled level for every 20 anions, which in oxides usually puts it 0.2 to 0.7 eV under the highest, and with nitrogen can put it further. Its conduction edge passes over up to as many empty levels that are spread over fewer than ten atoms.", "run_times": ["r²SCAN and HSE06 on the channel's crystal in our DFT code (8 atoms): 8 s on 16 vCPUs (Intel Xeon).", "melt, quench and vibrations of the glass with PET-MAD, 6 runs (98 atoms): 1,190 to 1,310 s each on 4 vCPUs (Intel Xeon).", "r²SCAN relaxation of the glass in our DFT code, 6 runs (98 atoms): 149 to 1,296 s each on 16 vCPUs (Intel Xeon).", "levels of the glass in our DFT code, once with HSE06 and twice with dielectric-dependent PBE0, 6 runs (98 atoms): 346 to 467 s each on 16 vCPUs (Intel Xeon).", "melt and quench of the insulator on the channel with PET-MAD, 10 runs (274 atoms): 552 to 1,794 s each on 16 vCPUs (AMD EPYC, Intel Xeon).", "r²SCAN relaxation of the stack in our DFT code, 10 runs (370 atoms): 168 to 828 s each on 16 vCPUs (Intel Xeon)."]}